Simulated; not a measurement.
{"formula": "CdS", "space_group": "P6_3mc", "property": "point defect", "of": {"defect": "S vacancy", "site": ["S", "2a", 0, 0, 0.188]}, "method": {"name": "DD-RSH-CAM supercell at one k-point, with the atoms held where r²SCAN+rVV10 left them after a search in PBEsol, and corrected for its size", "program": "VASP 6.6.1, with our DFT code for the band gap and the permittivities, and pydefect 0.10.1 for the correction", "known_error": "Seven anion vacancies' levels were 0.2 eV from measured ones on average."}, "notes": ["Charges from +2 to −2 were calculated, in a supercell of 56 atoms whose images lie 11.0 Å apart. There, at one mean-value k-point, away from Γ, VASP relaxed 14 defect structures with PBEsol, and then, with r²SCAN+rVV10, the best at each charge that the defect held. A relaxation stops, often at its first step in the second functional, once it is predicted to gain under 4 meV more in the first or 8 meV in the second, and that gain is counted. One that runs out of steps may have up to 50 meV left. The size correction (after Kumagai and Oba) uses a static permittivity of 8.7 to 9.0 by axis. Of two sites it is on the one that is lowest at a charge of +2, by 0.00 eV in PBEsol. Its other charges were started only there, and on another site its levels may differ.", "The remaining notes are on the crystal's structure and ground state.", "A crystal with this formula and space group has been made, but this one began from another, predicted structure, and needn't have the same arrangement of atoms.", "The gap in r²SCAN+rVV10 is typically 20 to 30% too narrow, by our tests."], "structure": {"cell": {"a": 4.141, "c": 13.489}, "sites": [["Cd", "2a", 0, 0, 0], ["Cd", "2b", "1/3", "2/3", 0.2502], ["S", "2a", 0, 0, 0.188], ["S", "2b", "1/3", "2/3", 0.4382]], "relaxed_in": "r²SCAN+rVV10", "starting_structure": "a calculated one from the Alexandria database"}, "values": {"host_band_gap_eV": 2.77, "stable_charges": [2, 0], "transition_levels": [{"charges": "+2/0", "above_valence_band_eV": 1.7, "below_conduction_band_eV": 1.07}]}, "ground_state": {"method": "r²SCAN+rVV10", "program": "our DFT code", "energy_above_hull_meV_per_atom": 0, "magnetic_order": "none"}, "notes_on_the_results": {"notes": ["VASP then ran DD-RSH-CAM on five of the defect's structures and on the perfect cell, with the atoms held. Those are the states that were stable in r²SCAN or might become so, and the hybrid hasn't tested any other charge. The valence-band top is the perfect cell's highest level, moved by r²SCAN's step from its k-point to the true top, and the gap of 2.8 eV is DD-RSH-CAM's by our DFT code. DD-RSH-CAM's share of exact exchange falls from 100% at short range to 18% at long range, which is the inverse of the crystal's electronic permittivity, and is half way between at 0.4 Å.", "As the Fermi level rises through the gap, the defect's charge goes from +2 to 0. (+2/0) lies 1.70 eV above the valence-band top and 1.07 eV below the conduction-band bottom. It takes more than one electron at once (negative U), and there the charge +1 lies 0.45 eV higher. No negative state was found to be stable in the gap (though the crossing (0/−1) lies only 0.34 eV inside the conduction band).", "Counting from the valence-band top, the study from r²SCAN+rVV10's energies, in HSE06's gap of 2.2 eV, has (+2/0) at 1.07 eV. That puts (+2/0) 1.12 eV below HSE06's conduction-band bottom.", "At a charge of +2, its 4 nearest Cd (at first 2.53 Å away) move about 0.65 Å outwards. At a charge of 0, its 4 nearest Cd (at first 2.53 Å away) move by 0.4 to 0.6 Å inwards."]}, "run_times": {"this_property": ["Our DFT code, r²SCAN DFPT permittivity and Born charges with their ground state (8 atoms, 98 k-points, 300-point k-mesh for the density and further k-points of its own for the field's response): 57 s on 4 vCPUs (AMD EPYC).", "Our DFT code, RPA@r²SCAN dielectric matrix at one q-point with its ground state (8 atoms, 4 k-points, 836 empty bands, 150 eV screening cutoff): 11 s on 16 vCPUs (AMD EPYC).", "Our DFT code, DD-RSH-CAM single point (8 atoms, 72 k-points): 35 s on 16 vCPUs (AMD EPYC).", "Our DFT code, r²SCAN single point, 2 runs (8 atoms): 5 s (72 k-points) and 13 s (243 k-points) on 4 vCPUs (AMD EPYC).", "Our DFT code, r²SCAN single point with band energies, 3 runs (8 atoms): from 8 s (72 k-points, bands at 46 k-points) to 10 s (147 k-points, bands at 4 k-points) on 4 vCPUs (AMD EPYC), summing to 27 s.", "Our DFT code, HSE06 single point (8 atoms, 72 k-points): 27 s on 16 vCPUs (AMD EPYC).", "Our DFT code, r²SCAN DFPT Γ-point phonons, permittivity and Born charges with their ground state (8 atoms, 98 k-points, 300-point k-mesh for the density and further k-points of its own for the field's response): 65 s on 16 vCPUs (AMD EPYC).", "pydefect, finite-size charge corrections, 19 runs: 2 to 5 s each on 4 vCPUs, summing to 43 s.", "Its runs, timed or not, include those on the perfect crystal, and the semilocal search for the defect's structures."]}}